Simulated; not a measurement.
{"step": "Ni(CH2CHCH2)(Cp)* + H* → Ni(CH2CHCH2)* + CpH*", "abbreviations": {"CpH": "cyclopentadiene, C5H6", "Cp": "cyclopentadienyl, C5H5"}, "face": "NiAl(100)", "about": "Part of a network of reactions for the thermal atomic layer deposition of NiAl on itself. The slab was cut from the crystal at rev-vdW-DF2's lattice (a = 2.881 Å), and is 8.6 Å thick, with its lowest 57% of atoms held and Al outermost. In rev-vdW-DF2 its surface energy is 26% above that of the lowest face that was tried, (110), at chemical potentials midway between those of the film's equilibria with its two neighbouring solids. In rev-vdW-DF2's tests of this slab with Cl, CO and an adatom, a finer k-mesh than the energies' moved an energy of adsorption by up to 0.02 eV (1.4%), a wider cell (where the site was the same) by 0.007 eV (0.4%), and more held layers by 0.03 eV (1.9%), where the percentages are of those energies' mean size.", "method": "Plane-wave PAW DFT in our DFT code. rev-vdW-DF2 made the structures and vibrations, from starts that learned potentials proposed, and r²SCAN+rVV10, optB88-vdW and RPBE are single points on those structures. optB88-vdW is close kin to rev-vdW-DF2, so their agreement shows little, and RPBE has no dispersion, so it binds large fragments too weakly. A star marks what is adsorbed. Each fragment is alone in its cell on a clean face, where a film that grows is crowded and rough. Energies are electronic, with no zero-point energy unless they say so. The slab is Al48Ni36, with its lowest 48 atoms held, in a cell of 1.00 nm² by 27.5 Å, with a dipole correction. Its k-mesh is 2×2 shifted for structures and 3×3 shifted for energies, which are extrapolated from a Gaussian smearing of 0.2 eV. Each energy had a search for lower electronic states. rev-vdW-DF2's also tested for a magnet, and the other methods have spin only where it found one. Wavenumbers are with the slab held still, so by the reduced mass the stretch of a bond to one of its atoms is too low, by up to about half where that atom is much the lighter. Reactants and products are each at their lowest found, and apart, from runs that aren't among those timed here. For a metal complex that any cycle doses, a whole silane, H2, O2, O3 and N2O, that is only among the forms in which it lands from the gas. Atoms count as bonded within 1.22 times the sum of their covalent radii plus 0.1 Å, and hollows of different stacking aren't told apart.", "search": "The learned potential PET-MAD began 96 scans, and refined the lowest, which it also tried at 72 other places. Another learned potential climbed from 32 copies of the lowest tops. DFT tried 1 of the lowest paths, and a lower one may exist. Moves between sites and conformers are taken to be faster than the step. One calculator jumped between all these structures, which is the likely cause of any warning on its trajectory's energy. This is a second and harder search, whose top is given in place of the first one's.", "known_errors": ["Against 15 barriers of small molecules on Ru, Rh, Ir and NiAl, derived from measurements (three are those of functionals that match molecular beams, one of them RPBE), the mean absolute error was 0.41 eV (46% of the mean size) in rev-vdW-DF2, 0.50 (55%) in r²SCAN+rVV10, 0.35 (39%) in optB88-vdW and 0.16 (18%) in RPBE. On average rev-vdW-DF2 put the 7 from the gas 0.56 eV (77%) too low, the 5 splittings on the surface 0.29 eV (31%) too low and the 3 recombinations 0.28 eV (22%) too high. In rev-vdW-DF2, 29 differences between them of over 0.2 eV (0.87 on average) were 58% off, and 86% had the right sign. So rev-vdW-DF2 missed our pass mark (0.2 eV and 25%, with differences under 50% off and 85% right in sign). RPBE met it. Trends between faces are barely tested. No measured case had a halogen, a precursor or a large ligand, or was on Mo or a silicide.", "In all 26 whole reactions that were checked against tabulated enthalpies (of metal halides, carbonyls and RuO₄), all four methods put the way from the gaseous precursor to the film too far uphill, by a mean 1.6 to 1.9 eV a molecule (47% to 57% of the mean size). Their spread doesn't show this error, and how it's shared among the steps is unknown.", "A random 162 steps were searched again on PET-MAD alone, about three times as hard and from another seed. In rev-vdW-DF2 its top was over 0.1 eV lower (about 14% of a typical barrier) in 24, and that much higher in 11. Only 10 of the lower ones were converged saddles that lead to the products, and those were at most 0.5 eV lower.", "As a test of the program alone, VASP made r²SCAN+rVV10 single points on the same structures for 1099 steps of smaller fragments without spin. Its barriers differed from our DFT code's by a mean 0.004 eV (0.6% of their mean size), and by at most 0.03."], "outcome": "On the lowest proposed path DFT couldn't converge this step's saddle, so the barrier is only an estimate, which may be too high or too low. The top is no stationary point: DFT relaxed it with its reacting coordinates held where PET-MAD's path was highest, and with springs on any other bond within the adsorbate that was about to part. ", "reaction_energy_eV": {"rev-vdW-DF2": -1.14, "r²SCAN+rVV10": -1.12, "optB88-vdW": -1.12, "RPBE": -1.35, "range": "0.23 eV, 19% of their mean size (0.02 eV without RPBE)", "signs": "agree"}, "in_rev-vdW-DF2": {"apart": {"Ni(CH2CHCH2)(Cp)*": "Ni to 4 Al and 1 Ni; C to 1 Al (×6)", "H*": "H to 1 Al", "Ni(CH2CHCH2)*": "Ni to 4 Al and 1 Ni; C to 1 Al (×2)", "CpH*": "C to 1 Al (×4)"}, "at_the_top": {"bonds_to_the_slab_Å": {"Ni1–Al(s)": [2.24, 2.29, 2.45, 2.5], "Ni1–Ni(s)": [2.63], "C2–Al(s)": [2.08], "C5–Al(s)": [2.48], "C7–Al(s)": [2.43], "C10–Al(s)": [2.15], "C12–Al(s)": [2.08], "H20–Al(s)": [1.7]}, "own_bonds_Å": {"Ni1–C5": 2.14, "C2–C5": 1.54, "Ni1–C7": 2.03, "C5–C7": 1.47, "C10–C12": 1.53, "C12–C14": 1.48, "C14–C16": 1.43, "C10–C18": 1.45, "C16–C18": 1.38}, "bader_charge_e": -4.04, "bader_charges_e": {"Ni1": -1.28, "C2": -0.62, "C5": -0.27, "C7": -0.38, "C10": -0.47, "C12": -0.53, "C14": -0.01, "C16": -0.03, "C18": -0.07}, "work_function_eV": {"clean": 4.22, "with_it": 3.71}, "d_band_centre_of_the_bonded_atoms_when_clean_eV": -1.98, "largest_move_of_a_slab_atom_Å": 0.18, "wavenumbers_cm-1": "734i 92 95 104 113 128 167 173 184 191 209 289 321 347 387 454 477 526 588 592 651 681 730 744 766 792 803 827 839 858 903 910 922 962 1006 1025 1037 1045 1072 1075 1160 1182 1197 1281 1294 1345 1366 1393 1403 1507 2864 2882 2938 2942 2954 2984 3007 3055 3063 3115"}}, "run_times": ["a search for a fragment's poses with the learned potential PET-MAD (103 atoms): 2,253 s on 16 vCPUs (AMD EPYC).", "a search for a step's saddles with the learned potential PET-MAD (104 atoms): 6,020 s on 16 vCPUs (Intel Xeon).", "rev-vdW-DF2 search for a saddle and its ends in our DFT code, with the learned potential PET-MAD choosing the steps, 2 runs (104 atoms): 526 to 5,491 s each on 16 vCPUs (AMD EPYC, Intel Xeon).", "rev-vdW-DF2 relaxation of a slab in our DFT code (84 atoms): 53 s on 16 vCPUs (Intel Xeon).", "rev-vdW-DF2 single point on a slab in our DFT code, with a search for lower electronic states, 3 runs (84 to 104 atoms): 37 to 640 s each on 16 vCPUs (AMD EPYC, Intel Xeon).", "r²SCAN+rVV10 single point on a slab in our DFT code, with a search for lower electronic states, 2 runs (84 to 104 atoms): 130 to 155 s each on 16 vCPUs (AMD EPYC).", "optB88-vdW single point on a slab in our DFT code, with a search for lower electronic states, 2 runs (84 to 104 atoms): 54 to 73 s each on 16 vCPUs (AMD EPYC, Intel Xeon).", "RPBE single point on a slab in our DFT code, with a search for lower electronic states, 2 runs (84 to 104 atoms): 42 to 44 s each on 16 vCPUs (AMD EPYC, Intel Xeon).", "searches for saddles and their ends with a learned potential, and not DFT (104 atoms): 32 s on one shared H100.", "rev-vdW-DF2 force constants of an adsorbate by finite differences in our DFT code, 4 runs (104 atoms): 403 to 970 s each on 16 vCPUs (AMD EPYC, Intel Xeon)."]}